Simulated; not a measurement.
{"step": "Al(CH3CH(CH2)CH3)2(MeCp)* → Al(CH3CH(CH2)CH3)2* + (MeCp)*", "abbreviations": {"CH3CH(CH2)CH3": "isobutyl, C4H9", "MeCp": "methylcyclopentadienyl, C6H7"}, "face": "D0₂₃-ZrAl₃(110)", "about": "Part of a network of reactions for the thermal atomic layer deposition of ZrAl3 on itself. The slab was cut from the crystal at rev-vdW-DF2's lattice (a = 4.007, c = 17.296 Å), and is 8.6 Å thick, with its lowest 57% of atoms held and Al outermost. In rev-vdW-DF2 it had the lowest surface energy of 26 endings of 5 low-index faces that aren't polar, each in its smallest cell, at chemical potentials midway between those of the film's equilibria with its two neighbouring solids. In rev-vdW-DF2's tests of this slab with Cl, CO and an adatom, a finer k-mesh than the energies' moved an energy of adsorption by up to 0.03 eV (1.9%), a wider cell (where the site was the same) by 0.01 eV (0.7%), and more held layers by 0.05 eV (3.6%), where the percentages are of those energies' mean size. The film is taken to be this form of the crystal, though it may grow in another, or be amorphous.", "method": "Plane-wave PAW DFT in our DFT code. rev-vdW-DF2 made the structures and vibrations, from starts that learned potentials proposed, and r²SCAN+rVV10, optB88-vdW and RPBE are single points on those structures. optB88-vdW is close kin to rev-vdW-DF2, so their agreement shows little, and RPBE has no dispersion, so it binds large fragments too weakly. A star marks what is adsorbed. Each fragment is alone in its cell on a clean face, where a film that grows is crowded and rough. Energies are electronic, with no zero-point energy unless they say so. The slab is Al110Zr30, with its lowest 80 atoms held, in a cell of 2.45 nm² by 27.5 Å, with a dipole correction. Its k-mesh is 2×2 shifted for structures and 2×2 shifted for energies, which are extrapolated from a Gaussian smearing of 0.2 eV. Each energy had a search for lower electronic states. rev-vdW-DF2's also tested for a magnet, and the other methods have spin only where it found one. Wavenumbers are with the slab held still, so by the reduced mass the stretch of a bond to one of its atoms is too low, by up to about half where that atom is much the lighter. Reactants and products are each at their lowest found, and apart, from runs that aren't among those timed here. Free molecules and solids were relaxed in rev-vdW-DF2 too, in cells and meshes of their own, and each method has one cutoff for them and the slab. Atoms count as bonded within 1.22 times the sum of their covalent radii plus 0.1 Å, and hollows of different stacking aren't told apart.", "search": "The learned potential PET-MAD began 32 scans, and refined the lowest, which it also tried at 24 other places. Another learned potential climbed from 32 copies of the lowest tops. DFT tried 4 of the lowest paths, and a lower one may exist. Moves between sites and conformers are taken to be faster than the step. One calculator jumped between all these structures, which is the likely cause of any warning on its trajectory's energy.", "known_errors": ["Against 15 barriers of small molecules on Ru, Rh, Ir and NiAl, derived from measurements (three are those of functionals that match molecular beams, one of them RPBE), the mean absolute error was 0.41 eV (46% of the mean size) in rev-vdW-DF2, 0.50 (55%) in r²SCAN+rVV10, 0.35 (39%) in optB88-vdW and 0.16 (18%) in RPBE. On average rev-vdW-DF2 put the 7 from the gas 0.56 eV (77%) too low, the 5 splittings on the surface 0.29 eV (31%) too low and the 3 recombinations 0.28 eV (22%) too high. In rev-vdW-DF2, 29 differences between them of over 0.2 eV (0.87 on average) were 58% off, and 86% had the right sign. So rev-vdW-DF2 missed our pass mark (0.2 eV and 25%, with differences under 50% off and 85% right in sign). RPBE met it. Trends between faces are barely tested. No measured case had a halogen, a precursor or a large ligand, or was on Mo or a silicide.", "In all 26 whole reactions that were checked against tabulated enthalpies (of metal halides, carbonyls and RuO₄), all four methods put the way from the gaseous precursor to the film too far uphill, by a mean 1.6 to 1.9 eV a molecule (47% to 57% of the mean size). Their spread doesn't show this error, and how it's shared among the steps is unknown.", "A random 162 steps were searched again on PET-MAD alone, about three times as hard and from another seed. In rev-vdW-DF2 its top was over 0.1 eV lower (about 14% of a typical barrier) in 24, and that much higher in 11. Only 10 of the lower ones were converged saddles that lead to the products, and those were at most 0.5 eV lower.", "As a test of the program alone, VASP made r²SCAN+rVV10 single points on the same structures for 1099 steps of smaller fragments without spin. Its barriers differed from our DFT code's by a mean 0.004 eV (0.6% of their mean size), and by at most 0.03."], "outcome": "The top is a saddle that was converged on DFT's forces, with a negative curvature along its mode. DFT relaxations from its two sides gave the structures before and after it. Those could stop at 0.05 eV/Å, so either may be a shelf and no true minimum.", "top_above_the_reactants_eV": {"rev-vdW-DF2": 0.18, "r²SCAN+rVV10": 0.29, "optB88-vdW": 0.15, "RPBE": -0.14, "range": "0.43 eV, 226% of their mean size (0.14 eV without RPBE)"}, "top_above_the_free_molecule_eV": {"rev-vdW-DF2": -1.17, "r²SCAN+rVV10": -1.06, "optB88-vdW": -1.27, "RPBE": 0.38, "range": "1.65 eV, 170% of their mean size (0.21 eV without RPBE)", "signs": "differ, but only by RPBE's"}, "reaction_energy_eV": {"rev-vdW-DF2": -0.73, "r²SCAN+rVV10": -0.75, "optB88-vdW": -0.67, "RPBE": -0.96, "range": "0.29 eV, 37% of their mean size (0.08 eV without RPBE)", "signs": "agree"}, "rates": {"about": "By transition-state theory, at kT/h over the highest in free energy of the top and the two sides, with no tunnelling, diffusion or count of equivalent paths. Where two fragments meet, a constant is per site, and is to be multiplied by both coverages. The adsorbate's atoms vibrate harmonically on a rigid slab, with imaginary modes and those under 50 cm⁻¹ raised to that, which understates the entropy of what is loosely bound.", "°C": [200, 300, 400], "forward": {"rev-vdW-DF2_zero_point_change_to_the_top_eV": -0.03, "rev-vdW-DF2_prefactor_over_the_top_at_300_°C_per_s": "4.1e+13", "log10_rate_constant_per_s": {"rev-vdW-DF2": [12.0, 12.3, 12.5], "r²SCAN+rVV10": [10.8, 11.3, 11.7], "optB88-vdW": [12.3, 12.6, 12.8], "RPBE": [13.0, 13.1, 13.1], "range": [2.2, 1.8, 1.4], "range_without_RPBE": [1.5, 1.3, 1.1]}}, "backward": {"rev-vdW-DF2_zero_point_change_to_the_top_eV": 0.0, "rev-vdW-DF2_prefactor_over_the_top_at_300_°C_per_s": "5.8e+12", "log10_rate_constant_per_s": {"rev-vdW-DF2": [3.1, 4.8, 6.0], "r²SCAN+rVV10": [1.7, 3.6, 5.0], "optB88-vdW": [4.0, 5.5, 6.6], "RPBE": [1.6, 3.5, 4.8], "range": [2.4, 2.0, 1.8], "range_without_RPBE": [2.3, 1.9, 1.6]}}, "from_the_gas": {"about": "Of an ideal gas that is trapped at every collision, and then either leaves or takes this step, on 15 sites a nm².", "collisions_per_site_and_s_at_10_Pa": [5400.0, 4900.0, 4600.0], "log10_chance_per_collision": {"rev-vdW-DF2": [0.0, 0.0, 0.0], "r²SCAN+rVV10": [0.0, 0.0, 0.0], "optB88-vdW": [0.0, 0.0, 0.0], "RPBE": [-12.5, -11.4, -10.5], "range": [12.5, 11.4, 10.5], "range_without_RPBE": [0.0, 0.0, 0.0]}}}, "in_rev-vdW-DF2": {"apart": {"Al(CH3CH(CH2)CH3)2(MeCp)*": "Al to 2 Al and 1 Zr", "Al(CH3CH(CH2)CH3)2*": "Al to 3 Al and 1 Zr; C to 1 Al", "(MeCp)*": "C to 1 Al (×2)"}, "along_the_path": {"before": {"eV_against_the_top_on_the_structures_mesh": -0.03, "parting_Al1–C35_Å": 2.18, "bonded": "Al to 2 Al; C to 1 Al"}, "top": {"eV_against_the_top_on_the_structures_mesh": 0.0, "parting_Al1–C35_Å": 2.52, "bonded": "Al to 2 Al; C to 1 Al (×2)"}, "after": {"eV_against_the_top_on_the_structures_mesh": -0.67, "parting_Al1–C35_Å": 5.96, "bonded": "Al to 2 Al and 1 Zr; C to 1 Al (×2)"}}, "at_the_top": {"bonds_to_the_slab_Å": {"Al1–Al(s)": [2.88, 2.88], "C33–Al(s)": [2.29], "C37–Al(s)": [2.46]}, "own_bonds_Å": {"Al1–C2": 2.0, "C2–C5": 1.54, "C5–C7": 1.53, "C5–C11": 1.53, "Al1–C15": 2.01, "C15–C18": 1.54, "C18–C20": 1.53, "C18–C24": 1.53, "C28–C32": 1.49, "C32–C33": 1.43, "Al1–C35": 2.52, "C33–C35": 1.45, "C35–C37": 1.43, "C32–C39": 1.4, "C37–C39": 1.42}, "bader_charge_e": -0.67, "bader_charges_e": {"Al1": 1.65, "C2": -0.66, "C5": 0.08, "C7": 0.02, "C11": 0.01, "C15": -0.67, "C18": 0.09, "C20": 0.02, "C24": 0.02, "C28": 0.03, "C32": -0.02, "C33": -0.37, "C35": -0.29, "C37": -0.26, "C39": -0.05}, "work_function_eV": {"clean": 4.21, "with_it": 4.04}, "largest_move_of_a_slab_atom_Å": 0.21, "wavenumbers_cm-1": "94i 34 38 41 48 50 55 63 71 74 84 96 106 108 111 145 155 177 185 236 243 245 268 274 299 304 329 339 369 380 406 418 568 572 592 603 616 643 675 703 759 793 797 810 834 866 896 899 925 929 935 937 939 957 974 983 1000 1012 1030 1039 1043 1052 1139 1143 1149 1157 1180 1183 1189 1216 1297 1301 1305 1308 1323 1330 1345 1346 1359 1363 1365 1381 1383 1388 1422 1426 1427 1436 1437 1438 1448 1448 1451 1451 1486 2822 2840 2862 2875 2875 2903 2911 2913 2917 2923 2927 2959 2963 2964 2972 2985 2985 2990 2993 2994 3000 3012 3088 3105 3120", "structure_Å": "Al1 0.00 0.00 2.45; C2 1.39 -1.03 3.44; H3 2.41 -0.77 3.10; H4 1.31 -0.67 4.49; C5 1.22 -2.56 3.41; H6 1.41 -2.91 2.38; C7 2.23 -3.26 4.32; H8 2.15 -4.35 4.26; H9 2.08 -2.96 5.38; H10 3.26 -2.98 4.05; C11 -0.21 -2.98 3.76; H12 -0.94 -2.59 3.04; H13 -0.50 -2.62 4.76; H14 -0.32 -4.08 3.76; C15 -1.73 0.43 3.36; H16 -2.53 -0.10 2.81; H17 -1.66 -0.09 4.33; C18 -2.15 1.89 3.61; H19 -1.98 2.47 2.68; C20 -1.33 2.51 4.74; H21 -1.54 1.99 5.68; H22 -0.25 2.44 4.54; H23 -1.57 3.58 4.88; C24 -3.65 1.99 3.92; H25 -3.89 1.41 4.83; H26 -3.96 3.04 4.09; H27 -4.26 1.59 3.10; C28 4.45 3.66 3.06; H29 4.54 4.71 3.36; H30 5.17 3.48 2.24; H31 4.76 3.03 3.91; C32 3.05 3.34 2.63; C33 2.62 2.09 2.08; H34 3.19 1.16 2.15; C35 1.19 2.16 1.92; H36 0.61 1.54 1.21; C37 0.79 3.49 2.23; H38 -0.24 3.85 2.29; C39 1.94 4.19 2.69; H40 1.96 5.22 3.03; Al(s) 0.87 -1.30 0.03; Al(s) -1.55 0.15 0.01; Al(s) 3.11 2.32 -0.15; Al(s) 0.68 3.84 -0.20"}}, "notes": ["Whatever has over nine atoms other than H is in a wider cell than the rest. Each energy is taken against its own cell's clean slab.", "In RPBE the reactant lies above the free molecule at this structure, so that method's rates here mean little.", "No barrier was sought between the gas and its adsorbed state.", "In RPBE the top lies below the reactants or the products, so the barrier is only the rise to the higher of those."], "run_times": ["a search for a fragment's poses with the learned potential PET-MAD (180 atoms): 2,366 s on 16 vCPUs (AMD EPYC).", "a search for a step's saddles with the learned potential PET-MAD (180 atoms): 5,014 s on 16 vCPUs (Intel Xeon).", "rev-vdW-DF2 search for a saddle and its ends in our DFT code, with the learned potential PET-MAD choosing the steps, 2 runs (180 atoms): 1,863 to 8,298 s each on 16 vCPUs (Intel Xeon).", "rev-vdW-DF2 relaxation of a slab in our DFT code (140 atoms): 65 s on 16 vCPUs (AMD EPYC).", "rev-vdW-DF2 single point on a slab in our DFT code, with a search for lower electronic states, 3 runs (140 to 180 atoms): 54 to 488 s each on 16 vCPUs (AMD EPYC, Intel Xeon).", "r²SCAN+rVV10 single point on a slab in our DFT code, with a search for lower electronic states, 2 runs (140 to 180 atoms): 318 to 411 s each on 16 vCPUs (Intel Xeon).", "optB88-vdW single point on a slab in our DFT code, with a search for lower electronic states, 2 runs (140 to 180 atoms): 72 to 87 s each on 16 vCPUs (AMD EPYC, Intel Xeon).", "RPBE single point on a slab in our DFT code, with a search for lower electronic states, 2 runs (140 to 180 atoms): 33 to 109 s each on 16 vCPUs (AMD EPYC, Intel Xeon).", "searches for saddles and their ends with a learned potential, and not DFT (180 atoms): 36 s on one shared H100.", "rev-vdW-DF2 force constants of an adsorbate by finite differences in our DFT code, 7 runs (180 atoms): 1,085 to 1,520 s each on 16 vCPUs (AMD EPYC, Intel Xeon)."]}